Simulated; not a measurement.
{"formula": "Sc2Co3Ru", "space_group": "R-3m", "property": "magnetocrystalline anisotropy and orbital moments", "method": {"name": "r²SCAN with spin–orbit coupling, in the projected form, by second variation, summed by tetrahedra, without the spins' canting", "program": "dft", "known_error": "On 20 ferromagnetic metals in our tests, given their measured structures and orders, it had the measured easy direction for 16 and the anisotropy constant within a factor of two for 10, but another order can reverse its sign. r²SCAN has no unique form for spins that can tilt. On 60 random magnets with small cells, in the DFT code but with smearing, older PAW data and coarser k-meshes, the spin–orbit part in its multicollinear form, which we trust less, differed from the projected form's by a median of 21%, and had the other sign for 6."}, "notes": ["The anisotropy is for 0 K, and includes the dipolar energy. We haven't tested the orbital moments against measurements.", "The remaining notes are on the crystal's structure and ground state.", "r²SCAN puts the magnetic metals Cr, Fe and Co too low in energy beside many of their compounds, so one that has been made can seem unstable, most of all where that element is among its competing phases.", "r²SCAN can give a metal moments that are too large, or that the real one lacks, and can choose the wrong order."], "caution": "The crystal's structure or ground state is in some doubt; see the notes after the results.", "values": {"anisotropy_constant_MJ_per_m3": -1.29, "anisotropy_energy_meV_per_magnetic_atom": -0.18, "easy_plane_at_right_angles_to": "c", "direction_is_clear_of_the_k_point_error": true, "field_that_turns_it_out_of_the_plane_T": 5.5, "spin_magnetisation_T": 0.59, "orbital_moments_μB": {"spins along c": {"Sc": -0.016, "Co": 0.085, "Ru": 0.04}, "spins along a": {"Sc": -0.012, "Co": 0.091, "Ru": 0.039}}}, "structure": {"cell": {"a": 4.95, "c": 12.298}, "sites": [["Sc", "6c", 0, 0, 0.3748], ["Co", "9d", 0.5, 0, 0.5], ["Ru", "3a", 0, 0, 0]], "relaxed_in": "r²SCAN", "starting_structure": "a calculated one from the Alexandria database"}, "ground_state": {"method": "r²SCAN", "program": "dft", "energy_above_hull_meV_per_atom": 3, "magnetic_order": "ferromagnetic"}, "notes_on_the_results": {"notes": ["Spin–orbit coupling is added to the collinear state by second variation. In r²SCAN the spin moments within atomic spheres are Sc −0.37, Co 1.71, Ru 0.91 μB. The magnetic atoms are taken to be those of Co and Ru.", "The spins lie in the plane at right angles to c. Along c they cost 0.175 meV per magnetic atom more, so K = −1.29 MJ/m³, to within about 0.04 from the k-points and how they are summed.", "In meV per magnetic atom, the energy along a less that along c is made of −0.163 from spin–orbit coupling in second variation with smearing, −0.003 from removing the smearing and −0.009 from the dipolar fields between the atoms (without a sample's shape). Half the change in each element's spin–orbit energy is Sc −0.003, Co −0.061, Ru −0.098. That splits what two elements cause together equally between them, and would add up to the first part if second order were exact.", "Orbital moments are means over a site's atoms, projected on orthogonalised (Löwdin) atomic orbitals, in second variation, and positive where parallel to the atom's spin.", "As a magnet it has no easy axis, and so no magnetic hardness.", "The dipolar part is summed over the spin density of the run without spin–orbit coupling. It leaves out each atom's field on itself, taking an atom to be all the points that lie nearest to it.", "In its projected form, r²SCAN sees the spin density only along the direction that is being tested, so a tilt of the spins away from that direction has no exchange field. Symmetry lets the spins cant when they lie along some of these directions. The projected form leaves out the energy of that canting, which can exceed the whole anisotropy, and reverse its sign.", "The finest k-mesh has 3,456 points. The directions' energies are summed on it by tetrahedra, which have no smearing but converge more slowly with the k-mesh. The density, the spin and orbital moments and the elements' shares have a Gaussian smearing of 0.1 eV. The PAW data and the cutoff, of 561 eV, are the defaults of the DFT code.", "The remaining notes are on the crystal's structure and ground state.", "The search of magnetic orders also led to another form, with space group C2/m and 14.52 Å³ per atom, which is 4 meV per atom lower.", "The ground state leaves out spin–orbit coupling, which is strong on Ru, and can change or remove the moments, and with them the order and any gap."]}, "run_times": {"this_property": ["r²SCAN single point (6 atoms, 432 k-points, spin-polarised): 18 s on 4 vCPUs (Intel Xeon).", "NumPy and SciPy, dipolar sum over the spin density: 4 s on 4 vCPUs (Intel Xeon).", "r²SCAN single point with force-theorem magnetic anisotropy, continued from the converged state (6 atoms, 432 k-points, 3,456-point k-mesh for the non-self-consistent bands, spin-polarised): 2.2 min on 4 vCPUs (Intel Xeon).", "Together these used 10 vCPU-minutes."]}}